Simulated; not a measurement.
{"formula": "C6H12O4·H2O", "space_group": "C2", "property": "band gap", "method": {"name": "HSE06, without phonons or spin–orbit coupling, but for the values that name the coupling", "program": "dft", "known_error": "In our tests on crystals of molecules or rare-gas atoms, HSE06's gap was 2 to 4.6 eV narrower than our G₀W₀'s and 3.8 narrower than one measured band gap, though 0.3 above one edge of absorption."}, "notes": ["HSE06's band edges were sought on its k-mesh, at points where the ground state's bands lie at or near their edges, and where its own levels pointed to a narrower gap. So a place that symmetry doesn't fix is usually taken from those bands, and is only rough.", "Coordinates of k are in the reciprocal axes of the conventional cell."], "caution": "The crystal's structure or ground state is in some doubt; see the notes after the results.", "structure": {"cell": {"a": 10.473, "b": 7.233, "c": 5.047, "beta": 103.13}, "sites": [["C", "4c", 0.0741, 0, 0.524], ["C", "4c", 0.0752, 0.6498, 0.5314], ["C", "4c", 0.1305, 0.8257, 0.6772], ["H", "4c", 0.0443, 0.2661, 0.8891], ["H", "4c", 0.0813, 0.5245, 0.1862], ["H", "4c", 0.1001, 0.0055, 0.3246], ["H", "4c", 0.1112, 0.5292, 0.6589], ["H", "4c", 0.1079, 0.8271, 0.8784], ["H", "4c", 0.22, 0.1596, 0.7018], ["H", "4c", 0.2373, 0.8252, 0.7072], ["O", "2a", 0, 0.3455, 0], ["O", "4c", 0.1181, 0.638, 0.2825], ["O", "4c", 0.1236, 0.1614, 0.6754]], "relaxed_in": "r²SCAN+rVV10", "starting_structure": "a measured one from the Crystallography Open Database"}, "values": {"band_gap_eV": 7.42, "gap_type": "indirect", "valence_top_at": "zone-boundary point k = (1, 0, −0.5)", "conduction_bottom_at": "Γ", "least_direct_gap_eV": 7.77, "least_direct_gap_at": "near k = (0.17, 0.01, −0.18)", "band_gap_with_spin_orbit_eV": 7.42}, "ground_state": {"method": "r²SCAN+rVV10", "program": "dft", "energy_above_hull_meV_per_atom": 123, "band_gap_eV": 6.18, "magnetic_order": "none"}, "notes_on_the_results": {"notes": ["Spin–orbit coupling doesn't change the gap in r²SCAN on this structure, and so is taken not to change HSE06's.", "The remaining notes are on the crystal's structure and ground state.", "Its volume ends 6% smaller than in the measured structure from which it began. The calculation leaves out thermal and zero-point expansion.", "Learned potentials relaxed some other structures of this formula and put them higher, and DFT didn't calculate them, so one may still be lower."]}, "run_times": {"this_property": ["HSE06 single point with band energies (25 atoms, 36 k-points, bands at 6 k-points): 15 s on 16 vCPUs (AMD EPYC).", "r²SCAN single point (25 atoms, 60 k-points): 8 s on 4 vCPUs (AMD EPYC).", "r²SCAN single point (25 atoms, 216 k-points): 10 s on 16 vCPUs (AMD EPYC).", "r²SCAN single point with band energies, 2 runs (25 atoms, 60 k-points): 5 s (bands at 35 k-points) and 11 s (bands at 115 k-points) on 16 vCPUs (AMD EPYC).", "r²SCAN single point with band energies (25 atoms, 60 k-points, bands at 15 k-points): 10 s on 4 vCPUs (AMD EPYC).", "r²SCAN+SOC single point with band energies (25 atoms, 60 k-points, with a search for the band edges over many further k-points): 23 s on 16 vCPUs (AMD EPYC).", "Together these used 18 vCPU-minutes.", "Of these, the runs added for a study of the band edges with spin–orbit coupling (methods run: r²SCAN, r²SCAN+SOC) used 14 vCPU-minutes.", "A calculation may also rest on runs that weren't added for it."]}}